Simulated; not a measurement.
{"formula": "Sr2SnSe5", "space_group": "P2_12_12", "property": "relaxed structure and ground state", "method": {"name": "optB88-vdW", "program": "VASP 6.6.1", "in_general": "The crystal is relaxed with density functional theory in VASP, a plane-wave PAW code, using optB88-vdW, a nonlocal van der Waals functional, with spin. DFT starts from a learned potential's guess (PET-MAD or PET-OMat) where that lies near the starting structure, and from the starting structure too where the guess goes far. A few collinear magnetic orders are tried wherever a moment survives, and the relaxation keeps the starting symmetry unless such an order lowers it. All this is at 0 K, for perfectly ordered crystals, without zero-point energy, spin–orbit coupling or a Hubbard U. VASP gives the energies, forces and stresses, and our own optimiser moves the atoms and the cell, with the stress corrected for the finite cutoff."}, "structure": {"cell": {"a": 12.205, "b": 16.654, "c": 8.639}, "sites": [["Sr", "4c", 0.1164, 0.1786, 0.2563], ["Sr", "4c", 0.1186, 0.1793, 0.7582], ["Sr", "4c", 0.2468, 0.4306, 0.242], ["Sr", "4c", 0.2479, 0.43, 0.7394], ["Sn", "4c", 0.053, 0.6062, 0.5035], ["Sn", "4c", 0.0884, 0.6708, 0.9858], ["Se", "2a", 0, 0, 0.3386], ["Se", "2a", 0, 0, 0.8351], ["Se", "2b", 0, 0.5, 0.2729], ["Se", "2b", 0, 0.5, 0.7271], ["Se", "4c", 0.0577, 0.889, 0.5127], ["Se", "4c", 0.0615, 0.8901, 0.0135], ["Se", "4c", 0.1243, 0.3247, 0.9951], ["Se", "4c", 0.1348, 0.3181, 0.4951], ["Se", "4c", 0.1271, 0.7377, 0.7168], ["Se", "4c", 0.1303, 0.7492, 0.2355], ["Se", "4c", 0.2398, 0.072, 0.514], ["Se", "4c", 0.2485, 0.5695, 0.9873]], "relaxed_in": "optB88-vdW", "starting_structure": "a measured one from the Crystallography Open Database", "before_relaxation": {"space_group": "P2_12_12", "cell": {"a": 12.057, "b": 16.583, "c": 8.639}, "sites": [["Sr", "4c", 0.1148, 0.1787, 0.2545], ["Sr", "4c", 0.1172, 0.1793, 0.7584], ["Sr", "4c", 0.2457, 0.4294, 0.2415], ["Sr", "4c", 0.247, 0.4291, 0.7404], ["Sn", "4c", 0.053, 0.6034, 0.5], ["Sn", "4c", 0.0927, 0.674, 0.9855], ["Se", "2a", 0, 0, 0.3489], ["Se", "2a", 0, 0, 0.8433], ["Se", "2b", 0, 0.5, 0.273], ["Se", "2b", 0, 0.5, 0.7204], ["Se", "4c", 0.0579, 0.8914, 0.5117], ["Se", "4c", 0.061, 0.8933, 0.0115], ["Se", "4c", 0.1179, 0.3254, 0.9945], ["Se", "4c", 0.1279, 0.3186, 0.495], ["Se", "4c", 0.1309, 0.7389, 0.723], ["Se", "4c", 0.1333, 0.7482, 0.2344], ["Se", "4c", 0.2424, 0.0731, 0.5132], ["Se", "4c", 0.2454, 0.5698, 0.9876]]}}, "values": {"volume_Å3_per_atom": 27.44, "density_g_per_cm3": 5.21, "formation_energy_eV_per_atom": -1.264, "band_gap_eV": 0.78, "least_direct_gap_eV": 0.89, "magnetic_order": "none"}, "measured": ["Measured at an unlisted temperature: a = 12.057 Å, b = 16.583 Å and c = 8.639 Å (Assoud et al., Chemistry of Materials, 2004; COD 4000404). The relaxed volume is 1.7% larger. In the measured cell, the relaxed fractional coordinates put every atom within 0.09 Å of its measured place. One Se atom's 2 nearest Se in the measured crystal lie at a mean of 2.40 Å, and in the relaxed one the same atoms lie at a mean of 2.51 Å. Either the calculation or the measurement may be at fault, since published coordinates are often much less sure than the cell."], "notes_on_the_results": {"notes": ["Relaxed Sr₂SnSe₅: space group P2_12_12, 64 atoms in the primitive cell, 27.44 Å³ per atom, 5.21 g/cm³", "Neighbours: Sr1, Sr2, Sr3 and Sr4 have 9 Se at 3.11 to 3.58 Å. Sn1 has 6 Se (5 at 2.60 to 3.00 and 1 at 3.45 Å). Sn2 has 4 Se at 2.57 to 2.62 Å [SnSe₄, with angles of 98 to 141°]. Se1 and Se2 have 2 Se at 2.48 to 2.51 Å (104 to 105° apart) and 4 Sr at 3.36 to 3.38 Å. Se3 and Se4 have 2 Sn at 2.70 to 2.74 Å (87 to 89° apart) and 2 Sr at 3.24 Å. Se5 and Se6 have 1 Se at 2.48 to 2.51 Å and 4 Sr at 3.23 to 3.32 Å. Se7, Se8, Se11 and Se12 have 1 Sn at 2.58 to 2.62 Å and 4 Sr at 3.11 to 3.32 Å. Se9 has 2 Sn at 2.62 and 3.00 Å and 3 Sr (1 at 3.29, 1 at 3.32 and 1 at 3.58 Å). Se10 has 2 Sn at 2.57 and 3.45 Å and 3 Sr (1 at 3.25, 1 at 3.28 and 1 at 3.37 Å). The shortest Sn–Sn distance is 3.77 Å.", "Formation energy: −1.264 eV per atom, from fcc Sr (space group Fm-3m), grey Sn (space group Fd-3m) and trigonal Se (space group P3_121).", "Magnetism: no moments survive from a start with parallel spins.", "Band gap (optB88-vdW): 0.78 eV, indirect, from the zone-boundary point k = (0, 0, 0.5) to Γ. The least direct gap is 0.89 eV, at a point near k = (0, 0.17, 0). Here k is in the reciprocal axes of the conventional cell."]}, "run_times": {"this_calculation": ["The learned potential PET-MAD, first guess at the structure, which DFT may not use (64 atoms): 13 s on 4 vCPUs (AMD EPYC).", "VASP, optB88-vdW single point, 2 runs (64 atoms): 14 min (4 k-points, spin-polarised, light settings) and 31 min (12 k-points) on 32 vCPUs (AMD EPYC).", "The learned potential PET-OMat, finite-difference Hessian to precondition DFT's relaxation (64 atoms): 20 s on 4 vCPUs (Intel Xeon).", "VASP, optB88-vdW relaxation (64 atoms, 8 k-points, 4 steps): 51 min on 32 vCPUs (AMD EPYC).", "VASP, optB88-vdW single point with band energies (64 atoms, 12 k-points, bands at 74 k-points): 3.9 h on 32 vCPUs (Intel Xeon).", "Together these used 177 vCPU-hours."]}}